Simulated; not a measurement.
{"fragment": "N2H4", "formula": "H4N2", "covered_by": "dmpd*, 2 in the cell, or 1.2 a nm²", "abbreviations": {"dmpd": "2,4-dimethylpentadienyl, C7H11"}, "face": "Ru(10-15)", "about": "Part of a network of reactions for the thermal atomic layer deposition of Ru on itself. The slab was cut from the crystal at rev-vdW-DF2's lattice (a = 2.711, c = 4.276 Å), and is 7.2 Å thick, with its lowest 50% of atoms held. It has narrow (0001) terraces, between steps of both close-packed sorts. In rev-vdW-DF2's tests of this slab with Cl, CO and an adatom, a finer k-mesh than the energies' moved an energy of adsorption by up to 0.01 eV (0.6%), a wider cell (where the site was the same) by 0.01 eV (0.6%), and more held layers by 0.13 eV (7.0%), where the percentages are of those energies' mean size.", "method": "Plane-wave PAW DFT in our DFT code. rev-vdW-DF2 made the structures and vibrations, from starts that learned potentials proposed, and r²SCAN+rVV10, optB88-vdW and RPBE are single points on those structures. optB88-vdW is close kin to rev-vdW-DF2, so their agreement shows little. RPBE has no dispersion, so it binds large fragments too weakly, to the slab and to each other. A star marks what is adsorbed. Energies are electronic, with no zero-point energy unless they say so. PET-MAD ran with D3 dispersion. The slab is Ru100, with its lowest 50 atoms held, in a cell of 1.69 nm² by 25 Å, with a dipole correction. Its k-mesh is 2×2 shifted for structures and 2×2 shifted for energies, which are extrapolated from a Gaussian smearing of 0.2 eV. Each energy had a search for lower electronic states. rev-vdW-DF2's also tested for a magnet, and the other methods have spin only where it found one. In a bond or a structure the slab's atoms are marked (s) and the layer's (l), and z is from the slab's highest atom under the layer alone. Atoms count as bonded within 1.22 times the sum of their covalent radii plus 0.1 Å, and hollows of different stacking aren't told apart. Wavenumbers are with the slab held still, so by the reduced mass the stretch of a bond to one of its atoms is too low, by up to about half where that atom is much the lighter. The layer is held still too, so the stretch of a heavy atom's bond to one of its light atoms can be several times too low. The layer's copies are spectators, and whatever the equation names is added to them. Every structure has that same count, which stay whole on the slab but are arranged anew, and its energy is taken against the layer alone, as its own search arranged it, which needn't be the lowest way. What is added can squeeze the spectators into the rest of a small cell, which can cost more than on a wide face at this coverage. Only a metal atom that is added, bare or in a complex, may bond to spectators, and not if one of its ligands is their like. Any other bond to one counts as another species, and so as another step. Whether such a layer would form, or last at a process's temperature, isn't tested here.", "the_layer_alone_in_rev-vdW-DF2": {"copies_by_their_bonds": {"C to 1 Ru (×3); C to 2 Ru (×2)": 1, "C to 1 Ru (×2); C to 2 Ru (×3)": 1}}, "known_errors": ["Against 9 binding energies of H, O and small molecules on Ru, Rh and Ir, derived from measurements, the mean absolute error was 0.33 eV (29% of the mean size) in rev-vdW-DF2, 0.49 (43%) in r²SCAN+rVV10, 0.33 (29%) in optB88-vdW and 0.29 (25%) in RPBE. In rev-vdW-DF2, all of them were too strong. RPBE's error is mostly that of NH₃ and two alkanes, which it binds too weakly or not at all. In rev-vdW-DF2, 7 differences between them of over 0.2 eV (0.61 on average) were 25% off, and 100% had the right sign. So rev-vdW-DF2 missed our pass mark (0.2 eV and 25%, with differences under 50% off and 85% right in sign). Trends between faces are barely tested. No measured case had a halogen, a precursor or a large ligand, or was on Mo or a compound.", "That check is of clean faces. Among spectators only two values were checked, water's binding among O on Ru and CO's barrier to burning among O on Rh (with 0.44 of a layer, against the measured 0.5), and the mean absolute error was 0.18 eV (20% of the mean size) in rev-vdW-DF2, 0.33 (37%) in r²SCAN+rVV10, 0.18 (21%) in optB88-vdW and 0.27 (30%) in RPBE. These are too few for a pass.", "A lower arrangement may exist. A fragment that is no step's reactant has seldom had such a start.", "Of 161 random states and tops on covered faces, a search twice as long from another seed found one lower by over 0.1 eV for 29 (18%), by 1.12 eV at most, and only a higher one for 25. It found one for 1 of the 2 that had none.", "In 14 random cases with no spin in the narrower cells, VASP's r²SCAN+rVV10 gave the saddles' heights over their two ends within 0.008 eV of this program's on average (1.0% of their mean size), and 0.04 eV at worst."], "search": "The learned potential PET-MAD relaxed 66 starts, and then 32 changes to the lowest. Another learned potential relaxed the lowest again. DFT relaxed 4 of the proposed structures.", "reaction": "N2H4(g) → N2H4*", "its_energy_eV": {"covered": {"rev-vdW-DF2": -1.65, "r²SCAN+rVV10": -1.76, "optB88-vdW": -1.7, "RPBE": -0.82, "range": "0.94 eV, 63% of their mean size (0.11 eV without RPBE)", "signs": "agree"}, "clean": {"rev-vdW-DF2": -2.04, "r²SCAN+rVV10": -2.25, "optB88-vdW": -2.0, "RPBE": -1.19}}, "rise_from_the_clean_face_eV": {"rev-vdW-DF2": 0.4, "r²SCAN+rVV10": 0.48, "optB88-vdW": 0.3, "RPBE": 0.37, "range": "0.18 eV, 46% of their mean size (0.18 eV without RPBE)", "signs": "agree"}, "in_rev-vdW-DF2": {"bonded": "N to 1 Ru (×2)", "bonded_on_the_clean_face": "N to 1 Ru (×2)", "bonds_to_the_slab_Å": {"N1–Ru(s)": [2.21], "N4–Ru(s)": [2.2]}, "own_bonds_Å": {"N1–H2": 1.05, "N1–H3": 1.03, "N1–N4": 1.46, "N4–H5": 1.03, "N4–H6": 1.02}, "bader_charge_e": 0.15, "bader_charges_e": {"N1": -0.7, "H2": 0.4, "H3": 0.37, "N4": -0.69, "H5": 0.39, "H6": 0.39}, "work_function_eV": {"the_layer_alone": 4.01, "with_it": 3.54}, "wavenumbers_cm-1": "80 156 171 308 363 493 570 898 1028 1059 1170 1324 1526 1557 3012 3276 3286 3409", "to_the_nearest_spectators_Å": ["H2–H(l) 2.33", "H3–H(l) 2.35"], "structure_Å": "N1 0.00 0.00 1.54; H2 -0.80 -0.42 1.03; H3 0.14 -0.51 2.43; N4 -0.33 1.40 1.76; H5 -1.29 1.51 2.11; H6 0.33 1.79 2.44; Ru(s) 1.38 -0.02 -0.18; Ru(s) 0.10 2.32 -0.19; H(l) -2.38 -1.64 2.24; H(l) 1.84 -2.13 2.41"}, "notes": ["Some of the clean face's values are from a cell of another width."], "run_times": ["a search for a fragment's layers with the learned potential PET-MAD (190 atoms): 2,740 s on 16 vCPUs (AMD EPYC).", "anneals by molecular dynamics, and relaxations with a learned potential, and not DFT (136 atoms): 121 s on one shared H100.", "relaxations with a learned potential, and not DFT, 2 runs (136 to 142 atoms): 2 to 3 s each on one shared H100.", "rev-vdW-DF2 relaxation of a slab in our DFT code, 8 runs (136 to 142 atoms): 371 to 1,225 s each on 16 vCPUs (AMD EPYC, Intel Xeon).", "rev-vdW-DF2 single point on a slab in our DFT code, with a search for lower electronic states, 3 runs (136 to 142 atoms): 202 to 995 s each on 16 vCPUs (AMD EPYC, Intel Xeon).", "a search for a fragment's poses with the learned potential PET-MAD (106 atoms): 258 s on 16 vCPUs (AMD EPYC).", "a search for a fragment's poses among spectators with the learned potential PET-MAD (142 atoms): 464 s on 16 vCPUs (AMD EPYC).", "r²SCAN+rVV10 single point on a slab in our DFT code, with a search for lower electronic states, 2 runs (136 to 142 atoms): 408 to 776 s each on 16 vCPUs (AMD EPYC, Intel Xeon).", "optB88-vdW single point on a slab in our DFT code, with a search for lower electronic states, 2 runs (136 to 142 atoms): 75 to 179 s each on 16 vCPUs (AMD EPYC, Intel Xeon).", "RPBE single point on a slab in our DFT code, with a search for lower electronic states, 2 runs (136 to 142 atoms): 72 to 82 s each on 16 vCPUs (AMD EPYC).", "rev-vdW-DF2 force constants of an adsorbate by finite differences in our DFT code (142 atoms): 1,472 s on 16 vCPUs (AMD EPYC)."]}